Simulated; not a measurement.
{"formula": "LaSbS2Br2", "space_group": "P2_1/c", "property": "relaxed structure and ground state", "method": {"name": "BEEF-vdW", "program": "VASP 6.6.1", "in_general": "The crystal is relaxed with density functional theory in VASP, a plane-wave PAW code, using BEEF-vdW, a nonlocal van der Waals functional that was trained on molecules, solids and surfaces, with spin. DFT starts from a learned potential's guess (PET-MAD or PET-OMat) where that lies near the starting structure, and from the starting structure too where the guess goes far. A few collinear magnetic orders are tried wherever a moment survives, and the relaxation keeps the starting symmetry unless such an order lowers it. All this is at 0 K, for perfectly ordered crystals, without zero-point energy, spin–orbit coupling or a Hubbard U. VASP gives the energies, forces and stresses, and our own optimiser moves the atoms and the cell, with the stress corrected for the finite cutoff."}, "values": {"volume_Å3_per_atom": 31.09, "density_g_per_cm3": 4.31, "formation_energy_eV_per_atom": -1.372, "band_gap_eV": 2.22, "least_direct_gap_eV": 2.24, "magnetic_order": "none"}, "structure": {"cell": {"a": 8.84, "b": 9.421, "c": 18.438, "beta": 103.59}, "sites": [["La", "4e", 0.1144, 0.1414, 0.238], ["La", "4e", 0.3782, 0.6383, 0.2549], ["Sb", "4e", 0.2217, 0.6595, 0.9374], ["Sb", "4e", 0.2249, 0.0386, 0.9428], ["S", "4e", 0.0202, 0.652, 0.4395], ["S", "4e", 0.1599, 0.6613, 0.8016], ["S", "4e", 0.1618, 0.0552, 0.8067], ["S", "4e", 0.4241, 0.6518, 0.4419], ["Br", "4e", 0.0575, 0.6354, 0.1328], ["Br", "4e", 0.341, 0.5511, 0.665], ["Br", "4e", 0.3435, 0.1682, 0.6694], ["Br", "4e", 0.4196, 0.1364, 0.3625]], "relaxed_in": "BEEF-vdW", "starting_structure": "a measured one from the Crystallography Open Database", "before_relaxation": {"space_group": "P2_1/c", "cell": {"a": 8.785, "b": 9.236, "c": 17.372, "beta": 104.09}, "sites": [["La", "4e", 0.1139, 0.1351, 0.2366], ["La", "4e", 0.3776, 0.6301, 0.2555], ["Sb", "4e", 0.2269, 0.6602, 0.946], ["Sb", "4e", 0.2304, 0.0446, 0.9536], ["S", "4e", 0.027, 0.6493, 0.4481], ["S", "4e", 0.1606, 0.666, 0.804], ["S", "4e", 0.1632, 0.0655, 0.8117], ["S", "4e", 0.4266, 0.6484, 0.448], ["Br", "4e", 0.0549, 0.6247, 0.1274], ["Br", "4e", 0.3385, 0.5607, 0.6593], ["Br", "4e", 0.3421, 0.1756, 0.6652], ["Br", "4e", 0.4224, 0.1276, 0.3679]]}}, "measured": ["Measured at an unlisted temperature: a = 8.785 Å, b = 9.236 Å, c = 17.372 Å and β = 104.09° (Gout et al., Journal of Solid State Chemistry 158, 218, 2001; COD 1526152). The relaxed volume is 9.2% larger. In the measured cell, the relaxed fractional coordinates put every atom within 0.19 Å of its measured place."], "notes_on_the_results": {"notes": ["Relaxed LaSbS₂Br₂: space group P2_1/c, 48 atoms in the primitive cell, 31.09 Å³ per atom, 4.31 g/cm³", "Neighbours: La1 has 5 S at 3.01 to 3.21 Å and 4 Br (2 at 3.11, 1 at 3.18 and 1 at 3.22 Å). La2 has 3 S (1 at 2.96, 1 at 2.97 and 1 at 3.38 Å) and 6 Br at 3.11 to 3.34 Å [LaS₃Br₆ tricapped trigonal prism]. Sb1 and Sb2 have 3 S at 2.44 to 2.54 Å [SbS₃ trigonal pyramid]. S1 and S4 have 2 Sb at 2.51 to 2.54 Å (90 to 91° apart) and 1 La at 3.21 to 3.38 Å. S2 and S3 have 1 Sb at 2.44 Å and 3 La at 2.96 to 3.11 Å. Br1 and Br4 have 2 La at 3.11 to 3.18 Å (88 to 92° apart). Br2 has 3 La (1 at 3.13, 1 at 3.22 and 1 at 3.34 Å). Br3 has 3 La (1 at 3.12, 1 at 3.18 and 1 at 3.27 Å). The shortest Sb–Sb distance is 3.57 Å.", "The strongest bonds, judged by their lengths, form layers, and the shortest contact between those is Sb–S at 3.49 Å.", "Formation energy: −1.372 eV per atom, from double hcp La (space group P6_3/mmc), rhombohedral Sb (space group R-3m), orthorhombic S₈ (space group Fddd) and solid Br₂ (space group Cmce).", "Magnetism: no moments survive from a start with parallel spins.", "Band gap (BEEF-vdW): 2.22 eV, indirect, from a point near k = (0.5, 0.25, 0) to a point near k = (0.2, 0, −0.57). At their nearest, the two edges' k-points lie 0.29 Å⁻¹ apart. The least direct gap is 2.24 eV, at a point near k = (0.2, 0, −0.57). Here k is in the reciprocal axes of the conventional cell."]}, "run_times": {"this_calculation": ["The learned potential PET-MAD, first guess at the structure, which DFT may not use (48 atoms): 16 s on 4 vCPUs (AMD EPYC).", "VASP, BEEF-vdW single point (48 atoms, 4 k-points, spin-polarised, light settings): 8.6 min on 32 vCPUs (Intel Xeon).", "The learned potential PET-OMat, finite-difference Hessian to precondition DFT's relaxation, 2 runs (48 atoms): 14 to 24 s each on 4 vCPUs.", "VASP, BEEF-vdW relaxation, 2 runs (48 atoms): 91 min (16 k-points, 3 steps) and 2.6 h (4 k-points, 9 steps) on 32 vCPUs (AMD EPYC).", "VASP, BEEF-vdW single point with band energies (48 atoms, 9 k-points, bands at 111 k-points): 3.4 h on 32 vCPUs (AMD EPYC).", "Together these used 246 vCPU-hours."]}}